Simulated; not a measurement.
{"material": "amorphous Si₄O₅N₂", "defect": "Pt in place of Si", "method": "These results are calculated by density functional theory, in the hybrid HSE06 unless a key names another functional. The film is modelled by 6 periodic cells, with no surface, which were chosen from 32 for a low energy, a wide gap and few dangling bonds. First learned NEP potentials quenched them from the melt at about 4 K/ps and a chosen density, with springs against gas molecules, and the learned PET-MAD-S 1.6 annealed those. r²SCAN then aged each by keeping whichever of over 100 local disturbances lowered it, and r²SCAN+rVV10 relaxed it to zero stress. Plain r²SCAN then relaxed its atoms once more. Each site is a random Si atom of a cell. The film only relaxes about the defect, and isn't melted or annealed with it, so an impurity that was there during growth may be bonded otherwise. Our plane-wave PAW DFT code relaxed each charge at fixed volume and spin, first in r²SCAN (500 eV) from distorted starts and from the neighbouring charges' structures, and then in HSE06 (450 eV) from the best of those, at the k-point (¼, ¼, ¼), with Γ too for the band edges. Spin–orbit coupling and zero-point motion are left out. Charged cells have Kumagai and Oba's correction, and vertical levels that of Gake et al., both in our own code, with the film's dielectric constants from perturbation theory in r²SCAN, at Γ in one to three of its cells.", "known_error": "In our tests, mostly on vacancies, H and main-group guests in oxides and nitrides, a site's thermodynamic level in HSE06 moved by 0.05 eV in VASP at the same structures (root mean square), by 0.2 in a cell four times as large, and by 0.2 with 60% more starts, which moved a mean of six sites by 0.1. Most hardly moved, and a few by 1 eV or more. Those starts moved HSE06's vertical levels by 0.4 eV, and formation energies in both HSE06 and r²SCAN by 0.2, apart from two sites in Si₃N₄. Where we compared them, HSE06's gaps of such cells lay from about 1.5 eV under measured ones (SiO₂ and AlN) to about 1 over (Nb₂O₅), so whether a level near an edge is in a real film's gap isn't settled.", "check_against_measurements": "We found no measured level of an identified defect in an amorphous nitride. In HSE06, eleven vertical levels in amorphous oxides were 0.9 eV from measured absorption, photoemission and detrapping energies (root mean square), which misses our bar of 0.6, though an absorption also has the attraction that these leave out. The error in a change was 1.2 eV, against 2.1 for predicting none. HSE06's thermodynamic levels in two silicate glasses failed against redox potentials in melts: under 80% of pairs were in order, and changes were worse than predicting none. A melt compensates each charge and these cells don't, and the errors follow the defect's charge, by about 1 eV for each unit.", "warnings": ["Some of these results are doubtful; see the notes after them."], "definitions": "A level is the Fermi level at which two relaxed charges are equal in energy, whatever barrier lies between them. A vertical level keeps the atoms of its first charge, and has no attraction between electron and hole. Each method's edges are its own highest filled and lowest empty levels of the same cell with nothing added. They can be tail states, and they and the film's own traps can lie on the miscoordinated atoms that a fast quench leaves. U is the level at which a charge gains an electron less that at which it loses one. It is given only at sites where every carrier is on or beside the defect, and the spin on the Pt changes in both steps with no bond between anions made or broken, so its mean needn't be the difference of the mean levels. A carrier counts as spread if under about half of it lies in a sphere of 15 atoms' volume. So small a cell can't hold a shallow, hydrogen-like state. A state with no unpaired electron is spin-restricted. Each method has its own state of each charge, which is the lowest that it found, except that one with a spread carrier has to be 0.7 eV lower to count, and one with a carrier trapped elsewhere 0.5 eV. Charges that weren't tried can be lower, as the film itself can trap further carriers. A bond is any contact within 0.45 Å of the covalent radii's sum that no third atom bridges at over 80°. Formation energies have the Fermi level at the method's own valence edge, and exchange atoms with fcc Pt and Si. They leave out what the glass itself gained, where undoing the defect shows a gain. If the Pt held all the change, its formal valence would be the charge plus 4. An atom's spin or share is that in its Voronoi cell.", "charges_tried": ["+1", "0", "−1", "−2"], "charges_left_out_as_too_large_for_the_cell": ["−3", "−4"], "site": "5 of 6", "place_angstrom": [1.43, 1.13, 9.33], "bonds_of_the_Si_that_was_there_in_r2scan": "O at 1.60, O at 1.63, N at 1.70, N at 1.75 Å", "the_host_cells_atoms_by_number_of_bonds_in_r2scan": {"N": {"2": 1, "3": 19}, "O": {"2": 49, "3": 1}, "Si": {"4": 40}}, "structure_before_relaxing_made_from_the_r2scan_host": {"lattice_angstrom": [[11.436, -0.091, 0.064], [-0.092, 11.406, 0.148], [0.065, 0.148, 11.152]], "positions_angstrom": {"N1": [10.45, 8.49, 7.92], "N2": [9.74, 11.21, 1.17], "N3": [2.96, 6.52, 1.05], "N4": [5.6, 7.33, 1.32], "N5": [2.16, 5.39, 9.82], "N6": [3.51, 3.82, 0.92], "N7": [4.33, 5.38, 3.16], "N8": [11.22, 1.05, 9.98], "N9": [2.45, 9.31, 1.1], "N10": [0.33, 5.61, 5.06], "N11": [7.03, 7.51, 9.93], "N12": [4.31, 1.19, 1.29], "N13": [8.2, 6.93, 7.5], "N14": [7.2, 0.73, 1.1], "N15": [5.28, 9.98, 1.99], "N16": [6.26, 11.31, 6.02], "N17": [2.19, 2.65, 9.19], "N18": [9.1, 6.66, 4.91], "N19": [1.09, 6.95, 7.54], "N20": [9.8, 6.37, 9.81], "O21": [4.19, 5.6, 5.84], "O22": [6.23, 3.07, 0.58], "O23": [2.22, 8.06, 9.94], "O24": [4.86, 5.73, 10.52], "O25": [0.94, 4.33, 7.57], "O26": [7.29, 8.11, 3.23], "O27": [6.69, 2.39, 7.07], "O28": [11.41, 8.08, 5.4], "O29": [8.11, 5.45, 2.86], "O30": [5.93, 6.0, 7.82], "O31": [3.61, 6.83, 8.09], "O32": [10.62, 11.05, 7.28], "O33": [7.74, 1.95, 4.75], "O34": [1.38, 9.65, 6.94], "O35": [5.77, 0.77, 3.4], "O36": [5.89, 3.79, 4.95], "O37": [8.21, 4.31, 6.11], "O38": [3.22, 10.98, 3.24], "O39": [0.96, 0.05, 1.4], "O40": [11.27, 3.72, 9.96], "O41": [10.38, 4.05, 3.48], "O42": [2.35, 0.18, 10.29], "O43": [8.47, 3.08, 1.95], "O44": [10.83, 7.11, 2.96], "O45": [11.01, 2.24, 1.1], "O46": [3.73, 8.16, 3.11], "O47": [1.71, 4.38, 3.02], "O48": [0.44, 7.33, 0.61], "O49": [10.23, 5.76, 7.17], "O50": [0.22, 10.03, 10.8], "O51": [4.71, 2.51, 9.94], "O52": [1.6, 0.58, 7.84], "O53": [6.08, 8.7, 7.55], "O54": [3.87, 2.71, 3.37], "O55": [4.31, 1.54, 7.54], "O56": [10.2, 5.16, 1.26], "O57": [7.99, 11.05, 3.52], "O58": [0.58, 2.87, 4.9], "O59": [8.27, 10.01, 7.29], "O60": [7.67, 9.54, 1.24], "O61": [1.11, 0.33, 5.26], "O62": [4.05, 4.14, 7.96], "O63": [9.16, 7.47, 0.86], "O64": [9.38, 10.39, 9.61], "O65": [6.46, 6.28, 4.73], "O66": [7.49, 5.68, 11.44], "O67": [6.15, 11.28, 8.44], "O68": [10.83, 0.9, 3.4], "O69": [8.9, 2.52, 10.7], "O70": [1.83, 1.58, 3.05], "Si71": [0.71, 1.43, 4.19], "Si72": [5.82, 1.01, 7.18], "Si73": [3.29, 4.06, 2.65], "Si74": [7.16, 3.13, 5.7], "Si75": [1.98, 7.77, 0.42], "Si76": [6.14, 6.56, 11.08], "Si77": [6.46, 8.71, 1.93], "Si78": [10.53, 6.76, 1.38], "Si79": [0.43, 4.24, 4.03], "Si80": [8.2, 10.95, 1.85], "Si81": [5.21, 5.24, 4.64], "Si82": [10.77, 6.86, 4.54], "Si83": [9.67, 10.0, 8.05], "Si84": [0.43, 5.59, 6.76], "Si85": [7.76, 6.69, 3.84], "Si86": [3.83, 2.69, 8.61], "Si87": [10.4, 10.98, 10.72], "Si88": [9.7, 7.01, 8.34], "Si89": [2.21, 6.85, 8.86], "Si90": [10.54, 2.49, 10.7], "Si91": [0.77, 11.15, 6.87], "Si92": [4.67, 2.62, 0.38], "Si93": [5.69, 0.29, 1.81], "Si94": [3.62, 9.64, 2.38], "Si95": [8.71, 5.83, 6.33], "Si96": [0.4, 8.38, 6.9], "Si97": [3.38, 1.22, 2.77], "Si98": [1.27, 4.06, 9.17], "Si99": [7.68, 2.35, 0.74], "Si100": [6.68, 10.19, 7.3], "Si101": [4.44, 5.62, 7.44], "Si102": [7.05, 0.5, 4.37], "Si103": [8.53, 6.79, 10.74], "Si104": [6.75, 7.35, 8.24], "Si105": [4.18, 6.84, 2.22], "Si106": [1.48, 10.52, 0.4], "Si107": [9.27, 4.42, 2.36], "Si108": [3.35, 5.38, 11.11], "Si109": [11.04, 0.76, 1.8], "Pt110": [1.43, 1.13, 9.33]}}, "gap_in_hse06_ev": 5.08, "gap_in_r2scan_ev": 4.14, "levels": [{"charges": "+1/0", "above_valence_edge_in_hse06_ev": 0.26, "below_conduction_edge_in_hse06_ev": 4.82, "above_valence_edge_in_r2scan_ev": -0.32, "notes_on_hse06": ["Here a carrier lies mainly on the film's atoms beyond the defect's first neighbours at charge +1, in a trap that the film has anyway or that the defect made."]}, {"charges": "0/−1", "above_valence_edge_in_hse06_ev": 1.39, "below_conduction_edge_in_hse06_ev": 3.69, "above_valence_edge_in_r2scan_ev": 0.88}, {"charges": "−1/−2", "above_valence_edge_in_hse06_ev": 3.21, "below_conduction_edge_in_hse06_ev": 1.88, "above_valence_edge_in_r2scan_ev": 2.68}], "vertical_levels": [{"from_charge": "0", "to_charge": "−1", "above_valence_edge_in_hse06_ev": 2.55, "below_conduction_edge_in_hse06_ev": 2.53}, {"from_charge": "−1", "to_charge": "0", "above_valence_edge_in_hse06_ev": 0.28, "below_conduction_edge_in_hse06_ev": 4.8}, {"from_charge": "−1", "to_charge": "−2", "above_valence_edge_in_hse06_ev": 4.24, "below_conduction_edge_in_hse06_ev": 0.84}, {"from_charge": "−2", "to_charge": "−1", "above_valence_edge_in_hse06_ev": 2.25, "below_conduction_edge_in_hse06_ev": 2.84}], "u_by_charge_in_hse06_ev": {"−1": 1.82}, "states_in_hse06": [{"charge": "+1", "unpaired_electrons": 1, "carriers": "some trapped elsewhere in the film", "lowest_of_the_charges_tried_at_fermi_levels": "below 0.26 eV", "formation_energy_in_r2scan_ev": 8.85, "correction_included_in_hse06_ev": 0.51, "bonds_of_the_added_Pt": "N at 1.88, N at 1.92, O at 1.98, O at 2.01 Å", "atoms_with_most_spin": [{"atom": "N20", "spin": 0.81, "from_the_added_atom_angstrom": 5.0, "bonds": "Si at 1.67, Si at 1.70 Å"}], "other_minima": [{"uncorrected_energy_over_this_in_hse06_ev": 0.75, "unpaired_electrons": 3}], "unpaired_electrons_tried_in_either_method": [1, 3, 5], "starts": {"HSE06": 6, "r²SCAN": 25}, "largest_force_ev_per_angstrom": 0.029, "relaxed_positions_of_atoms_that_moved_over_0.15_angstrom": {"N1": [10.56, 8.38, 7.95], "N5": [2.31, 5.43, 9.73], "N8": [10.6, 1.09, 9.74], "N9": [2.43, 9.46, 1.05], "N13": [8.28, 6.74, 7.62], "O21": [4.2, 5.8, 5.79], "O22": [6.05, 3.09, 0.62], "O25": [1.27, 4.28, 7.38], "O27": [6.44, 2.32, 7.09], "O31": [3.7, 7.07, 8.07], "O37": [8.14, 4.21, 6.2], "O39": [1.08, 0.47, 0.91], "O40": [10.89, 3.5, 9.47], "O42": [2.89, 0.1, 10.06], "O43": [8.36, 3.18, 1.96], "O45": [10.76, 2.33, 0.87], "O49": [10.32, 5.62, 7.21], "O50": [0.41, 10.29, 10.53], "O51": [4.5, 2.22, 10.03], "O52": [1.61, 0.72, 7.71], "O53": [6.21, 8.62, 7.54], "O55": [4.28, 0.97, 7.79], "O59": [8.4, 9.84, 7.19], "O61": [0.88, 0.22, 5.16], "O62": [3.85, 4.37, 7.88], "O63": [9.27, 7.55, 0.72], "O64": [9.4, 10.12, 9.64], "O67": [6.42, 11.16, 8.48], "O68": [10.86, 0.95, 3.14], "O69": [8.53, 2.7, 10.65], "Si72": [5.82, 0.83, 7.29], "Si74": [7.02, 3.08, 5.77], "Si86": [3.42, 1.34, 9.14], "Si88": [9.82, 6.91, 8.28], "Si90": [10.13, 2.58, 10.54], "Si92": [4.53, 2.55, 0.42], "Si95": [8.74, 5.68, 6.38], "Si98": [2.41, 4.15, 8.58], "Si99": [7.5, 2.42, 0.81], "Si100": [6.83, 10.1, 7.29], "Si101": [4.43, 5.8, 7.39], "Si106": [1.69, 10.74, 0.12], "Si109": [11.07, 0.88, 1.54], "Pt110": [0.44, 2.04, 8.6]}}, {"charge": "0", "unpaired_electrons": 0, "carriers": "on or beside the defect", "lowest_of_the_charges_tried_at_fermi_levels": "above 0.26 eV and below 1.39 eV", "formation_energy_in_r2scan_ev": 8.53, "bonds_of_the_added_Pt": "N at 1.88, N at 1.92, O at 1.98, O at 2.00 Å", "unpaired_electrons_tried_in_either_method": [0, 2, 4], "starts": {"HSE06": 1, "r²SCAN": 23}, "largest_force_ev_per_angstrom": 0.035, "relaxed_positions_of_atoms_that_moved_over_0.15_angstrom": {"N1": [10.53, 8.37, 7.89], "N5": [2.31, 5.44, 9.72], "N8": [10.59, 1.1, 9.73], "N9": [2.43, 9.47, 1.03], "N13": [8.27, 6.8, 7.59], "O21": [4.19, 5.84, 5.78], "O22": [6.05, 3.1, 0.61], "O25": [1.25, 4.28, 7.38], "O27": [6.44, 2.35, 7.08], "O31": [3.68, 7.1, 8.07], "O39": [1.08, 0.48, 0.9], "O40": [10.9, 3.5, 9.45], "O42": [2.89, 0.11, 10.04], "O45": [10.76, 2.34, 0.85], "O48": [0.41, 7.5, 0.68], "O49": [10.3, 5.62, 7.22], "O50": [0.41, 10.31, 10.51], "O51": [4.5, 2.24, 10.02], "O52": [1.61, 0.72, 7.68], "O55": [4.28, 0.99, 7.78], "O59": [8.39, 9.89, 7.17], "O61": [0.87, 0.2, 5.15], "O62": [3.84, 4.39, 7.85], "O64": [9.4, 10.12, 9.62], "O67": [6.42, 11.21, 8.48], "O68": [10.87, 0.94, 3.12], "O69": [8.52, 2.7, 10.64], "Si72": [5.83, 0.86, 7.28], "Si74": [7.01, 3.13, 5.76], "Si83": [9.73, 9.84, 8.04], "Si86": [3.43, 1.36, 9.13], "Si88": [9.79, 6.89, 8.38], "Si90": [10.13, 2.59, 10.52], "Si92": [4.53, 2.56, 0.41], "Si98": [2.41, 4.16, 8.57], "Si99": [7.5, 2.43, 0.8], "Si100": [6.82, 10.12, 7.3], "Si101": [4.42, 5.84, 7.38], "Si106": [1.69, 10.75, 0.11], "Si109": [11.07, 0.88, 1.52], "Pt110": [0.44, 2.03, 8.59]}}, {"charge": "−1", "unpaired_electrons": 1, "carriers": "on or beside the defect", "lowest_of_the_charges_tried_at_fermi_levels": "above 1.39 eV and below 3.21 eV", "formation_energy_in_r2scan_ev": 9.41, "correction_included_in_hse06_ev": 0.19, "bonds_of_the_added_Pt": "N at 1.94, N at 1.96, O at 2.01, O at 2.02 Å", "atoms_with_most_spin": [{"atom": "Pt110", "spin": 0.55}, {"atom": "N8", "spin": 0.26, "from_the_added_atom_angstrom": 2.0, "bonds": "Si at 1.70, Si at 1.72, Pt at 1.96 Å"}, {"atom": "N17", "spin": 0.11, "from_the_added_atom_angstrom": 1.9, "bonds": "Si at 1.64, Si at 1.69, Pt at 1.94 Å"}], "unpaired_electrons_tried_in_either_method": [1, 3], "starts": {"HSE06": 1, "r²SCAN": 29}, "largest_force_ev_per_angstrom": 0.031, "relaxed_positions_of_atoms_that_moved_over_0.15_angstrom": {"N1": [10.55, 8.36, 7.87], "N2": [9.79, 11.06, 1.21], "N5": [2.34, 5.45, 9.66], "N8": [10.42, 1.03, 9.8], "N9": [2.42, 9.45, 1.04], "N13": [8.29, 6.81, 7.58], "N17": [2.34, 2.63, 9.01], "O21": [4.19, 5.95, 5.73], "O22": [6.04, 3.1, 0.67], "O25": [1.29, 4.33, 7.31], "O27": [6.45, 2.37, 7.09], "O31": [3.69, 7.16, 8.05], "O32": [10.73, 10.95, 7.44], "O33": [7.6, 1.99, 4.81], "O36": [5.75, 3.89, 5.04], "O39": [1.09, 0.45, 1.01], "O40": [11.0, 3.45, 9.65], "O42": [2.94, 0.15, 10.17], "O43": [8.33, 3.18, 2.02], "O45": [10.67, 2.24, 0.98], "O48": [0.42, 7.47, 0.65], "O49": [10.32, 5.63, 7.19], "O50": [0.39, 10.33, 10.57], "O51": [4.59, 2.15, 10.03], "O52": [1.7, 0.53, 7.99], "O53": [6.24, 8.69, 7.57], "O55": [4.32, 0.94, 7.79], "O59": [8.45, 9.92, 7.19], "O61": [0.99, 0.35, 5.35], "O62": [3.87, 4.47, 7.76], "O64": [9.41, 9.99, 9.68], "O67": [6.5, 11.24, 8.5], "O68": [10.91, 0.86, 3.25], "O69": [8.51, 2.77, 10.7], "Si72": [5.86, 0.88, 7.31], "Si74": [6.99, 3.15, 5.77], "Si83": [9.77, 9.83, 8.09], "Si86": [3.44, 1.34, 9.13], "Si88": [9.82, 6.89, 8.36], "Si90": [10.11, 2.52, 10.59], "Si92": [4.53, 2.54, 0.4], "Si98": [2.45, 4.17, 8.48], "Si99": [7.49, 2.45, 0.84], "Si100": [6.88, 10.16, 7.32], "Si101": [4.42, 5.92, 7.32], "Si106": [1.67, 10.77, 0.15], "Si109": [11.05, 0.81, 1.63], "Pt110": [0.54, 1.93, 8.86]}}, {"charge": "−2", "unpaired_electrons": 0, "carriers": "on or beside the defect", "lowest_of_the_charges_tried_at_fermi_levels": "above 3.21 eV", "formation_energy_in_r2scan_ev": 12.09, "correction_included_in_hse06_ev": 1.09, "bonds_of_the_added_Pt": "N at 1.99, O at 2.01, O at 2.08, N at 2.08 Å", "unpaired_electrons_tried_in_either_method": [0, 2], "starts": {"HSE06": 1, "r²SCAN": 23}, "largest_force_ev_per_angstrom": 0.038, "relaxed_positions_of_atoms_that_moved_over_0.15_angstrom": {"N1": [10.56, 8.35, 7.88], "N2": [9.8, 10.99, 1.3], "N5": [2.36, 5.46, 9.62], "N8": [10.26, 0.98, 9.84], "N13": [8.3, 6.81, 7.58], "N14": [7.18, 0.78, 1.25], "N17": [2.43, 2.66, 9.01], "N19": [1.21, 6.95, 7.43], "O21": [4.19, 6.03, 5.69], "O22": [6.01, 3.08, 0.69], "O25": [1.3, 4.34, 7.28], "O27": [6.43, 2.39, 7.11], "O31": [3.69, 7.22, 8.04], "O32": [10.78, 10.94, 7.57], "O33": [7.56, 2.01, 4.82], "O35": [5.68, 0.69, 3.51], "O36": [5.71, 3.9, 5.07], "O39": [1.09, 0.41, 1.12], "O40": [11.04, 3.43, 9.81], "O42": [2.96, 0.14, 10.26], "O43": [8.28, 3.19, 2.08], "O45": [10.61, 2.18, 1.08], "O49": [10.32, 5.63, 7.18], "O50": [0.37, 10.33, 10.63], "O51": [4.62, 2.06, 10.04], "O52": [1.8, 0.49, 8.14], "O53": [6.28, 8.72, 7.59], "O55": [4.33, 0.88, 7.8], "O59": [8.5, 9.95, 7.25], "O61": [1.01, 0.43, 5.51], "O62": [3.87, 4.52, 7.7], "O64": [9.43, 9.87, 9.76], "O67": [6.54, 11.26, 8.54], "O69": [8.51, 2.82, 10.76], "O70": [1.9, 1.49, 3.28], "Si72": [5.87, 0.88, 7.35], "Si74": [6.96, 3.17, 5.79], "Si83": [9.8, 9.83, 8.18], "Si86": [3.38, 1.29, 9.12], "Si88": [9.83, 6.89, 8.37], "Si89": [2.28, 6.97, 8.8], "Si90": [10.1, 2.44, 10.65], "Si91": [0.91, 11.18, 7.13], "Si92": [4.52, 2.49, 0.38], "Si98": [2.47, 4.16, 8.44], "Si99": [7.48, 2.45, 0.88], "Si100": [6.93, 10.19, 7.36], "Si101": [4.41, 5.98, 7.29], "Si106": [1.65, 10.78, 0.19], "Pt110": [0.59, 1.91, 9.06]}}], "notes_on_the_results": {"warnings": ["HSE06 often shares a hole between two O in silica, as at five of our six sites of Al there, where spin resonance finds it on one."]}}